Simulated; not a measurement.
{"formula": "MgNiBi", "space_group": "F-43m", "property": "vacancy", "of": {"defect": "Mg vacancy", "charge": 0}, "method": {"name": "r²SCAN supercell, relaxed in a fixed cell", "program": "dft", "known_error": "In 25 pure metals the vacancy's energy was 0.3 eV from the measured one on average and up to 1.1 eV off; no alloy or metallic compound was checked, and of magnetic compounds only two oxides, whose O vacancies were 0.3 and 0.9 eV too high."}, "notes": ["It is in a supercell of 48 atoms that repeats every 10.7 Å.", "In the compound the chemical potential of Mg is at most its element's, and wherever it is lower, the vacancy costs less by as much.", "The values leave out spin–orbit coupling."], "values": {"formation_energy_with_its_atom_put_in_its_element_eV": 1.67, "the_same_with_no_atom_moved_eV": 1.77, "element_as": "hcp Mg (space group P6_3/mmc)", "change_of_net_moment_muB": 0.0}, "structure": {"cell": {"a": 6.2}, "sites": [["Mg", "4a", 0, 0, 0], ["Ni", "4c", 0.25, 0.25, 0.25], ["Bi", "4b", 0.5, 0.5, 0.5]], "relaxed_in": "r²SCAN", "starting_structure": "a calculated one from the Materials Project"}, "ground_state": {"method": "r²SCAN", "program": "dft", "energy_above_hull_meV_per_atom": 0, "magnetic_order": "none"}, "notes_on_the_results": {"notes": ["Relaxing moves the nearest atoms: 4 Ni by 0.05 Å outwards; 6 Bi by 0.08 Å inwards.", "A learned potential (PET-OMat) gave DFT its first guess, and found no other low minimum by pushing the atoms around this vacancy."]}, "run_times": {"this_property": ["The learned potential PET-OMat, relaxations of a supercell with a vacancy (47 atoms, 1 defect position): 26 s on 16 vCPUs (AMD EPYC).", "r²SCAN relaxation in a fixed cell, 2 runs (3×3×3 k-mesh, 4 steps): 19 s (48 atoms) and 31 s (47 atoms) on 16 vCPUs (Intel Xeon).", "r²SCAN single point, 3 runs (47 atoms): from 34 s (3×3×3 k-mesh, spin-polarised) to 94 s (6×6×6 k-mesh) on 16 vCPUs (Intel Xeon), summing to 2.9 min.", "r²SCAN single point, 3 runs: from 3 s (3 atoms, 432 k-points) to 52 s (47 atoms, 3×3×3 k-mesh) on 4 vCPUs, summing to 64 s.", "Together these used 71 vCPU-minutes.", "Its runs, timed or not, include those on the perfect crystal, but not any shared ones behind its element's energy."]}}